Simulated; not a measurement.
{"material": "amorphous C₅₃H₄₇ at 1.715 g/cm³", "nominal_atomic_percent": {"C": 53.0, "H": 47.0}, "how_its_cells_were_made": "Learned potentials (NEPs) cooled 6 melts of about 149 atoms (starting temperature 4000 K) at 8.8 to 35 K/ps, at the stated density. Of several coolings of each, the amorphous one of lowest energy was annealed by the learned potential PET-MAD. The amorphous ones were 6 from NEP89. VASP, in r²SCAN+rVV10 without spin, then relaxed each glass's atoms at 0 K. Springs hindered gas molecules from forming while it was hot. The density is an input. So fast a quench leaves far more dangling bonds than a real film has, and the composition may really crystallise or unmix.", "remarks": ["Some of these results are doubtful; see the notes after them."], "cell": "Number 6 of 6. One cell's values scatter about the glass's.", "atoms_in_the_cell": {"C": 79, "H": 70}, "structure": {"method": "A learned potential's quench, last relaxed in r²SCAN+rVV10 by our DFT code.", "cubic_cell_side_angstrom": 9.957, "positions_angstrom": {"C": [[1.51, 8.68, 8.25], [9.4, 8.09, 9.47], [4.61, 4.89, 4.28], [7.8, 0.24, 3.57], [0.07, 0.7, 4.46], [6.92, 5.48, 3.66], [5.2, 3.89, 8.29], [4.63, 8.28, 9.55], [8.4, 7.07, 9.77], [1.29, 5.81, 1.92], [6.95, 9.47, 7.05], [0.58, 4.72, 1.56], [5.55, 4.01, 2.21], [9.71, 2.1, 4.99], [6.05, 2.63, 8.21], [3.36, 3.16, 3.04], [6.23, 1.81, 9.47], [8.31, 5.98, 8.98], [8.06, 7.3, 4.84], [0.25, 0.39, 9.52], [8.93, 8.49, 5.02], [4.05, 1.35, 5.78], [1.66, 5.98, 7.5], [7.95, 1.35, 2.61], [5.79, 5.63, 4.52], [6.41, 9.66, 3.58], [3.12, 2.54, 1.68], [3.39, 8.49, 2.29], [4.22, 7.74, 3.26], [0.51, 7.76, 8.63], [3.53, 8.92, 6.67], [5.32, 0.67, 9.58], [1.01, 3.65, 0.62], [6.92, 8.84, 0.18], [0.54, 2.73, 5.91], [6.85, 4.55, 2.65], [7.19, 7.41, 0.63], [3.13, 2.54, 5.57], [5.36, 0.78, 3.75], [1.36, 0.02, 8.75], [1.68, 4.63, 6.96], [1.16, 0.05, 5.22], [3.32, 0.3, 6.27], [9.22, 5.86, 3.07], [9.23, 4.79, 2.21], [2.62, 7.86, 1.42], [0.56, 6.57, 2.98], [7.71, 1.08, 1.29], [4.45, 4.09, 3.2], [9.31, 5.6, 8.05], [2.65, 8.21, 7.43], [7.23, 7.98, 7.07], [7.45, 2.75, 7.54], [7.05, 7.22, 5.81], [1.92, 0.69, 6.08], [2.5, 3.34, 0.53], [8.84, 2.94, 4.23], [8.22, 2.67, 3.05], [8.81, 9.74, 4.4], [5.38, 1.49, 5.12], [7.77, 4.09, 6.89], [2.91, 6.75, 7.49], [9.24, 9.43, 9.9], [8.12, 6.25, 3.89], [5.55, 9.36, 0.01], [5.94, 6.42, 5.65], [1.35, 6.51, 4.3], [9.14, 4.59, 7.16], [0.24, 7.97, 2.54], [0.55, 6.43, 8.07], [1.82, 2.12, 6.35], [7.23, 2.08, 0.4], [8.05, 3.89, 2.07], [7.8, 3.45, 0.59], [0.37, 4.18, 6.32], [0.6, 0.86, 2.99], [2.53, 6.38, 1.28], [2.82, 2.57, 4.12], [8.02, 9.66, 0.83]], "H": [[3.47, 9.56, 2.23], [5.47, 1.51, 2.95], [0.68, 1.91, 2.73], [2.63, 2.71, 9.59], [2.49, 6.14, 0.22], [3.43, 5.91, 1.68], [2.16, 1.76, 3.9], [5.19, 6.39, 6.43], [1.8, 5.52, 4.41], [5.0, 7.89, 8.6], [7.1, 4.17, 0.18], [0.34, 8.06, 1.47], [9.19, 8.21, 2.8], [7.5, 0.03, 7.82], [2.13, 0.76, 8.57], [0.26, 4.74, 5.38], [4.4, 8.38, 6.3], [2.02, 2.29, 7.41], [7.41, 5.41, 9.02], [2.46, 4.58, 6.22], [6.4, 6.7, 0.4], [4.37, 0.35, 3.61], [0.15, 1.42, 9.83], [6.31, 8.91, 4.35], [4.08, 2.17, 1.31], [9.7, 8.42, 5.78], [8.22, 2.54, 8.28], [1.96, 3.96, 7.78], [0.71, 6.69, 5.15], [6.19, 1.08, 5.71], [7.56, 1.96, 6.8], [7.07, 4.84, 7.22], [3.48, 6.46, 6.61], [4.35, 8.27, 4.2], [0.5, 2.73, 0.92], [3.08, 4.24, 0.34], [2.06, 8.45, 0.71], [6.2, 9.16, 2.62], [1.58, 0.4, 2.9], [8.28, 7.87, 7.34], [8.72, 3.57, 0.03], [4.61, 7.45, 0.29], [5.6, 2.55, 5.01], [8.26, 9.15, 1.76], [5.68, 2.98, 1.87], [2.52, 1.64, 1.8], [9.94, 0.38, 2.25], [2.14, 7.25, 4.31], [5.89, 9.69, 7.18], [5.57, 4.67, 8.97], [7.36, 7.36, 1.71], [3.77, 6.78, 3.49], [7.31, 9.87, 6.11], [7.61, 4.02, 5.81], [3.8, 5.02, 4.98], [3.63, 3.41, 5.98], [5.45, 1.98, 7.56], [8.97, 3.99, 4.43], [4.35, 0.86, 9.12], [3.52, 6.46, 8.36], [0.65, 3.87, 9.56], [1.46, 9.02, 4.9], [6.65, 7.48, 7.84], [5.26, 4.53, 1.27], [3.64, 8.65, 9.4], [5.09, 4.35, 7.31], [7.19, 8.81, 9.09], [5.21, 7.51, 2.87], [4.2, 3.62, 8.64], [0.91, 8.66, 3.0]]}}, "density": {"method": "It's an input.", "g_per_cm3": 1.72}, "pressure": {"method": "The static pressure at that density, in r²SCAN+rVV10 by our DFT code.", "known_error": "It was within 1.5 GPa of VASP's in 19 films. It depends on the quench, and isn't a prediction of a deposited film's stress.", "gpa": 7.6}, "thermal_conductivity": {"method": "Calculated by the harmonic theory of Allen and Feldman, in r²SCAN+rVV10 without spin, by our plane-wave PAW DFT code. That relaxed the cell's atoms again at its volume, to 0.003 eV/Å, and found its force constants by perturbation theory, at 500 eV and the k-point (¼, ¼, ¼). They were interpolated to 4×4×4 wavevectors. The long-ranged forces of the Born charges are left out in this cell, where the filled and empty levels at that k-point, which may be a defect's, lie within 0.5 eV, and the levels there are smeared by 0.05 eV. A mode's diffusivity sums its couplings to the others by the heat flux, and we gave that sum's delta function a Gaussian's standard deviation of 2.5 meV, which is four spacings of the lower half of the modes. The modes have Bose–Einstein statistics, and the structure is frozen at every temperature. Anharmonicity, the long free paths of sound waves, any electrons' heat and a film's interfaces are left out.", "known_error": "It failed its check, and can read far too low. For 17 films of silicon nitride, silicon and carbon at room temperature, it gave a median 0.7 of the measured value, and 0.4 to 1.0 for eight in ten. It told them apart no better than one constant does. Hydrogenated silicon came out at a third of the measured value, and a bulk diamond-like carbon at under a tenth. Three carbon films read 0.8 to 1.5 at room temperature, and 0.4 to 0.9 at 100 K.", "at_300_k_w_per_m_k": 0.803, "along_x_y_and_z_at_300_k_w_per_m_k": [0.786, 1.02, 0.604], "by_temperature_w_per_m_k": {"100 K": 0.311, "150 K": 0.474, "200 K": 0.607, "250 K": 0.715, "300 K": 0.803, "400 K": 0.936, "500 K": 1.03, "600 K": 1.09}}, "notes_on_the_results": {"remarks": ["The cells together hold free molecules, which a real film might lose: 1 C2H6."]}, "run_times": ["r²SCAN+rVV10 relaxation, perturbation theory and Allen–Feldman sums in our DFT code (149 atoms): 679 s on 16 vCPUs (AMD EPYC)."]}